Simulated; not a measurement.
{"formula": "Ag2O", "space_group": "Pn-3m", "property": "point defect", "of": {"defect": "Eu on Ag's site"}, "method": {"name": "HSE06 supercell at one k-point, with the atoms held where r²SCAN left them after a search in PBEsol, and corrected for its size", "program": "VASP 6.6.1, with our DFT code for the band gap and the permittivities, and pydefect 0.10.1 for the correction", "known_error": "Levels of a 4f shell weren't checked against measurement, but in r²SCAN Eu's lay 1.1 and 2.9 eV nearer the valence band, in two crystals, than an empirical model of spectra puts them."}, "notes": ["Each charge's spin was set by Hund's rule.", "The remaining notes are on the crystal's structure and ground state.", "r²SCAN puts Cu's and Ag's filled d levels too high, so such a compound's gap is typically 0.8 to 1.5 eV too narrow, and can close."], "caution": "Some of these results are doubtful; see the notes after them.", "structure": {"origin_choice": 2, "cell": {"a": 4.757}, "sites": [["Ag", "4b", 0, 0, 0], ["O", "2a", 0.25, 0.25, 0.25]], "relaxed_in": "r²SCAN", "starting_structure": "a measured one from the Crystallography Open Database"}, "values": {"stable_charges": null, "transition_levels": null}, "ground_state": {"method": "r²SCAN", "program": "our DFT code", "energy_above_hull_meV_per_atom": 0, "magnetic_order": "none"}, "notes_on_the_results": {"notes": ["Charges from +2 to 0 were calculated, in a supercell of 48 atoms whose images lie 9.5 Å apart. There, at one mean-value k-point, away from Γ, VASP relaxed ten defect structures with PBEsol, and then, with r²SCAN, the best at each charge that the defect held. A relaxation stops, often at its first step in the second functional, once it is predicted to gain under 4 meV more in the first or 8 meV in the second, and that gain is counted. One that runs out of steps may have up to 50 meV left. The size correction (after Kumagai and Oba) uses a static permittivity of 6.9, from our DFT code's perturbation theory with r²SCAN. That functional gives this crystal a direct gap of only 0.24 eV, so the permittivity is a rough one, from a coarse k-mesh that avoids the points of high symmetry.", "VASP then ran HSE06 on three of the defect's structures and on the perfect cell, with the atoms held. Those are the states that were stable in r²SCAN or might become so, with any other spin that lay lowest in PBEsol but that neither of the two could hold, and the hybrid hasn't tested any other charge. The valence-band top is the perfect cell's highest level, moved by r²SCAN's step from its k-point to the true top, and the gap of 1.1 eV is HSE06's by our DFT code.", "Its levels in HSE06 aren't settled, since not every run finished soundly.", "Counting from the valence-band top, the study from r²SCAN's energies, in the same gap, has (+2/+1) at 0.18 eV; (+1/0) at 1.12 eV.", "These further numbers aren't settled. HSE06 has only a state at a charge of +2, and so no level."]}, "run_times": {"this_property": ["Our DFT code, r²SCAN single point (6 atoms, 5×5×5 k-mesh): 7 s on 4 vCPUs (Intel Xeon).", "Our DFT code, HSE06 single point (6 atoms, 128 k-points): 10 s on 16 vCPUs (AMD EPYC).", "Our DFT code, r²SCAN single point with band energies (6 atoms, 256 k-points, bands at 4 k-points): 9 s on 4 vCPUs (Intel Xeon).", "Our DFT code, r²SCAN DFPT permittivity and Born charges with their ground state (6 atoms, 5×5×5 k-mesh): 2.3 min on 4 vCPUs (Intel Xeon).", "Our DFT code, r²SCAN DFPT Γ-point phonons with their ground state (6 atoms, 5×5×5 k-mesh): 10 min on 4 vCPUs (Intel Xeon).", "pydefect, finite-size charge corrections, 9 runs: 2 to 4 s each on 4 vCPUs, summing to 22 s.", "Its runs, timed or not, include those on the perfect crystal, and the semilocal search for the defect's structures."]}}